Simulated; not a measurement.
{"formula": "SrPuO2(SeO3)2", "space_group": "P-1", "property": "electric field gradients and quadrupole couplings", "method": {"name": "r²SCAN+U (U = 1 eV on Pu)", "program": "dft", "known_error": "In our tests on 74 crystals, none a known magnet or with a U, 83 quadrupole couplings lay typically 10% from the measured ones, but small ones can be far off, and in four salts with nearly degenerate d orbitals Fe's Mössbauer splittings were mostly 1.6 to 3 times too large."}, "notes": ["The gradients are for atoms at rest. Vzz is the tensor's principal value of largest size. A coupling is the size of eQVzz/h, for the isotope's tabulated quadrupole moment Q (Stone, IAEA, INDC(NDS)-0833, 2021). A site's number counts its element's sites in the structure's order.", "Spin–orbit coupling is left out, which can move the gradients at and beside Pu. In our tests it moved some heavy elements' by next to nothing, and Bi's in Bi₂Se₃ by over half.", "The gradients are those of the magnetic state, whose order, uneven filling of the orbitals or slight distortion can give a site a gradient or an asymmetry that the structure's symmetry forbids. Where it makes a site's atoms differ, the largest is given. An NQR line leaves out the hyperfine field of that order, which would split it.", "The remaining notes are on the crystal's structure and ground state.", "r²SCAN+U can choose the wrong magnetic order, or give one to a crystal that really has none."], "caution": "The crystal's structure or ground state is in some doubt; see the notes after the results.", "values": {"sites": {"Sr": {"Vzz_1e21_V_per_m2": 6.68, "asymmetry": 0.75, "isotope": "87Sr", "quadrupole_coupling_size_MHz": 49.2, "highest_NQR_line_MHz": 7.82}, "Pu": {"Vzz_1e21_V_per_m2": null}, "Se1": {"Vzz_1e21_V_per_m2": -34.4, "asymmetry": 0.17}, "Se2": {"Vzz_1e21_V_per_m2": -35.9, "asymmetry": 0.3}, "O1": {"Vzz_1e21_V_per_m2": 12.2, "asymmetry": 0.2, "Vzz_axis": "towards a neighbouring Se", "isotope": "17O", "quadrupole_coupling_size_MHz": 7.53, "highest_NQR_line_MHz": 2.24}, "O2": {"Vzz_1e21_V_per_m2": 3.36, "asymmetry": 0.18, "Vzz_axis": "towards a neighbouring Pu", "isotope": "17O", "quadrupole_coupling_size_MHz": 2.08, "highest_NQR_line_MHz": 0.62}, "O3": {"Vzz_1e21_V_per_m2": 13.2, "asymmetry": 0.33, "Vzz_axis": "towards a neighbouring Se", "isotope": "17O", "quadrupole_coupling_size_MHz": 8.17, "highest_NQR_line_MHz": 2.4}, "O4": {"Vzz_1e21_V_per_m2": 13.2, "asymmetry": 0.1, "Vzz_axis": "towards a neighbouring Se", "isotope": "17O", "quadrupole_coupling_size_MHz": 8.2, "highest_NQR_line_MHz": 2.46}, "O5": {"Vzz_1e21_V_per_m2": 12.8, "asymmetry": 0.17, "Vzz_axis": "towards a neighbouring Se", "isotope": "17O", "quadrupole_coupling_size_MHz": 7.91, "highest_NQR_line_MHz": 2.36}, "O6": {"Vzz_1e21_V_per_m2": 3.87, "asymmetry": 0.01, "Vzz_axis": "towards a neighbouring Pu", "isotope": "17O", "quadrupole_coupling_size_MHz": 2.4, "highest_NQR_line_MHz": 0.719}, "O7": {"Vzz_1e21_V_per_m2": 13.8, "asymmetry": 0.15, "Vzz_axis": "towards a neighbouring Se", "isotope": "17O", "quadrupole_coupling_size_MHz": 8.56, "highest_NQR_line_MHz": 2.55}, "O8": {"Vzz_1e21_V_per_m2": 13.4, "asymmetry": 0.37, "Vzz_axis": "towards a neighbouring Se", "isotope": "17O", "quadrupole_coupling_size_MHz": 8.31, "highest_NQR_line_MHz": 2.43}}}, "structure": {"cell": {"a": 5.799, "b": 6.77, "c": 11.32, "alpha": 105.06, "beta": 94.89, "gamma": 108.79}, "sites": [["Sr", "2i", 0.1649, 0.2543, 0.4451], ["Pu", "2i", 0.334, 0.7419, 0.835], ["Se", "2i", 0.2032, 0.1963, 0.8777], ["Se", "2i", 0.2235, 0.6916, 0.3436], ["O", "2i", 0.0558, 0.5144, 0.6526], ["O", "2i", 0.0784, 0.6704, 0.9064], ["O", "2i", 0.1646, 0.9783, 0.7516], ["O", "2i", 0.1855, 0.9, 0.4475], ["O", "2i", 0.3816, 0.4133, 0.8386], ["O", "2i", 0.4105, 0.1868, 0.2394], ["O", "2i", 0.419, 0.6191, 0.4253], ["O", "2i", 0.4135, 0.1358, 0.9657]], "relaxed_in": "r²SCAN+U (U = 1 eV on Pu)", "starting_structure": "a guess, made by putting other elements into another crystal's structure, and relaxing or resizing it with learned potentials"}, "ground_state": {"method": "r²SCAN+U", "program": "dft", "energy_above_hull_meV_per_atom": 69, "magnetic_order": "ferromagnetic", "kind_of_order_is_decided_in_this_method": false}, "notes_on_the_results": {"notes": ["In 10²¹ V/m², Vzz comes out as +139 (asymmetry 0.10) at Pu. That isn't given as a value, since the f shell may be partly filled, and this calculation can't be relied on for which of its orbitals are filled.", "By Löwdin's projections, O4's p orbital along the axis of Vzz holds 1.40 electrons, and the two across it 1.78 each on average; O7's p orbital along the axis of Vzz holds 1.39 electrons, and the two across it 1.78 each on average; O8's p orbital along the axis of Vzz holds 1.39 electrons, and the two across it 1.76 each on average. These counts move charge from anions to cations, so they compare only between sites with like neighbours, and to about 0.03 electron. In our tests such counts followed large changes of a gradient, but not always those of about 10%.", "The remaining notes are on the crystal's structure and ground state.", "The ground state's moments on plutonium are the spins alone, without the orbital moments that spin–orbit coupling brings. The real moments on plutonium, and their order, may be quite different, or they may vanish.", "The magnetic order is undecided, since the lowest states are too close to rank with confidence.", "The electrons with a U may settle in several states, and this is the lowest that a search found in this cell."]}, "run_times": {"this_property": ["r²SCAN+U single point with electric field gradients (24 atoms, 120 k-points, spin-polarised): 1.8 min on 16 vCPUs (Intel Xeon).", "r²SCAN+U single point (24 atoms, 120 k-points, spin-polarised): 1.9 min on 16 vCPUs (Intel Xeon).", "Together these used 58 vCPU-minutes."]}}